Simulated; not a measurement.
{"formula": "Sc4Ti3O12", "space_group": "P1", "property": "surface energy and band edges", "of": {"face": "(0 3 1)", "terminations": ["O, with Ti at 0.17 Å beneath it as cut", "Sc4Ti2O11, with Ti at 0.31 Å beneath it as cut"]}, "method": {"name": "r²SCAN on a slab", "program": "dft"}, "notes": ["The cut breaks 12.8 Sc–O (2.04 to 2.50 Å) and 7.7 Ti–O (1.86 to 2.35 Å) bonds per nm², for the two new faces together.", "The slab's two sides differ, so its energy and stress are their means, and any pair of numbers is in the order of the terminations.", "The slab is bare and stoichiometric. A learned potential (PET-OMat) chose its cut.", "The remaining notes are on the crystal's structure and ground state.", "In a wide-gap oxide of Ti, V, Nb, Ta, Mo or W, the gap in r²SCAN is typically 0 to 15% below the measured edge of absorption, by our tests."], "caution": "Some of these results are doubtful; see the notes after them.", "values": {"mean_surface_energy_J_per_m2": null, "ionisation_energy_eV": null, "electron_affinity_eV": null}, "structure": {"cell": {"a": 5.9, "b": 5.964, "c": 6.047, "alpha": 99.46, "beta": 99.46, "gamma": 99.23}, "sites": [["Sc", "1a", 0, 0, 0], ["Sc", "1a", 0.0885, 0.5581, 0.2518], ["Sc", "1a", 0.5379, 0.2988, 0.193], ["Sc", "1a", 0.6964, 0.826, 0.4801], ["Ti", "1a", 0.237, 0.0824, 0.5354], ["Ti", "1a", 0.3799, 0.6953, 0.8724], ["Ti", "1a", 0.7577, 0.3969, 0.7302], ["O", "1a", 0.0671, 0.5955, 0.8984], ["O", "1a", 0.2057, 0.261, 0.2992], ["O", "1a", 0.3012, 0.7737, 0.5581], ["O", "1a", 0.3524, 0.9964, 0.9846], ["O", "1a", 0.4299, 0.3697, 0.7609], ["O", "1a", 0.4641, 0.6295, 0.1807], ["O", "1a", 0.5731, 0.126, 0.4758], ["O", "1a", 0.7016, 0.7491, 0.8108], ["O", "1a", 0.8083, 0.2817, 0.022], ["O", "1a", 0.8169, 0.5037, 0.4577], ["O", "1a", 0.9669, 0.8691, 0.286], ["O", "1a", 0.987, 0.1101, 0.6848]], "relaxed_in": "r²SCAN", "starting_structure": "a calculated one from the Alexandria database", "slab": {"atoms": 171, "thickness_A": 15.6, "surface_cell": {"a": 5.9, "b": 20.0, "gamma": 84.2}}}, "ground_state": {"method": "r²SCAN", "program": "dft", "energy_above_hull_meV_per_atom": 16, "magnetic_order": "none"}, "notes_on_the_results": {"notes": ["As cut, the slab has an electric field inside, from a polar cut or from charge that passes between its sides, and it wasn't relaxed. Another termination of this face needn't have one. Such a field tilts a slab's levels, and makes its energy depend on its thickness. So its figures are unreliable, and none is given as a value."], "on_the_method": {"known_error": "None applies, since it gives no value."}}, "run_times": {"this_property": ["The learned potential PET-OMat, first guess at the structure, which DFT may not use (19 atoms): 13 s on 4 vCPUs (AMD EPYC).", "The learned potential PET-OMat, screening and relaxations of candidate slabs, 5 runs (at most 128 atoms): from 81 s (1 face) to 13 min (21 faces) on 16 vCPUs, summing to 21 min.", "r²SCAN single point, 16 runs: from 9 s (19 atoms, 90 k-points) to 8.6 min (171 atoms, 28 k-points, cell with vacuum) on 16 vCPUs (AMD EPYC), summing to 40 min.", "r²SCAN single point, 3 runs (19 atoms): from 17 s (56 k-points) to 25 s (84 k-points) on 4 vCPUs (AMD EPYC), summing to 64 s.", "r²SCAN relaxation in a fixed cell, 2 runs (4 k-points, cell with vacuum): 76 s (114 atoms, 8 steps) and 2.4 min (171 atoms, 7 steps) on 16 vCPUs (AMD EPYC).", "r²SCAN single point with band energies (171 atoms, 6 k-points, bands at 17 k-points, cell with vacuum): 4.5 min on 16 vCPUs (AMD EPYC).", "r²SCAN single point with band energies, 2 runs (19 atoms, bands at 1 k-point): 17 s (36 k-points) and 17 s (48 k-points) on 4 vCPUs (AMD EPYC).", "HSE06 single point with band energies (19 atoms, 36 k-points, bands at 6 k-points): 24 s on 16 vCPUs (AMD EPYC).", "HSE06 single point (114 atoms, 2 k-points, cell with vacuum): 1.9 min on 16 vCPUs (AMD EPYC).", "Together these used 19 vCPU-hours.", "These runs were for 5 cuts of its faces together."]}}